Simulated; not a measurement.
{"formula": "ZnInGa5", "space_group": "P4/mmm", "property": "optical response and colour of a metal", "method": {"name": "r²SCAN", "program": "dft", "known_error": "In our tests on 21 metals, its reflectance near 633 nm missed the measured one by 4 percentage points in the median, but by 19 to 28 in copper, TiN and AuAl₂, and in an earlier test by 38 in VN."}, "notes": ["The spectrum is that of independent particles, without local fields or spin–orbit coupling. The free electrons' damping isn't calculated, but taken as 0.1 eV. The transitions between bands are smeared by 0.1 eV, and their lifetimes, which would smooth peaks and dips, are left out.", "A reflectance is a flat surface's at normal incidence, and the colour is that of its mirror reflection in daylight. They and ε are means over polarisations. The film is free-standing and has that mean ε, and the sunlight is AM1.5G. The sphere is far smaller than the wavelength, and a value for a range is a mean over photon energy.", "The lowest plasmon is taken as the first energy at which ε₁ rises through zero with an ε₂ under 2, or under 5 if that zero is sharp. The strongest peak of energy loss can lie far higher. Over 8 eV ε₁ often grazes zero, so the plasmon can be many eV wide, and another zero could have counted. Its energy hasn't been tested against measurement."], "values": {"unscreened_plasma_energy_of_free_electrons_eV": 9.16, "least_unscreened_plasma_energy_over_polarisations_eV": 8.56, "polarisation_of_plasmon_and_onset": "none, as they are those of the mean ε", "lowest_plasmon_eV": 13.03, "interband_onset_eV": null, "reflectance_percent": {"450 nm": 85, "550 nm": 87, "633 nm": 88, "650 nm": 88}, "permittivity_at_633_nm": {"ε1": -46, "ε2": 25}, "interband_ε2": {"0.5 eV": 76, "0.75 eV": 97, "1 eV": 106, "1.25 eV": 71, "1.5 eV": 53, "2 eV": 23, "3 eV": 9.0, "5 eV": 1.5}, "plasmonic_quality_−ε1/ε2_at_633_nm": 1.8, "colour_CIELAB": {"L*": 95, "a*": 0, "b*": 1, "C*": 1}, "sunlight_absorbed_by_an_opaque_piece_percent": 13, "daylight_through_a_10_nm_film_percent": 10, "width_of_hyperbolic_range_eV": 0.0, "absorption_of_a_small_sphere_in_water_um2_per_um3": {"400 to 700 nm": 4.2, "700 to 1350 nm": 1.1}, "mean_interband_ε2_from_800_to_2500_nm": 83}, "structure": {"cell": {"a": 4.03, "c": 8.344}, "sites": [["Zn", "1a", 0, 0, 0], ["In", "1d", 0.5, 0.5, 0.5], ["Ga", "1c", 0.5, 0.5, 0], ["Ga", "4i", 0, 0.5, 0.2401]], "relaxed_in": "r²SCAN", "starting_structure": "a calculated one from the Alexandria database"}, "ground_state": {"method": "r²SCAN", "program": "dft", "energy_above_hull_meV_per_atom": 109, "magnetic_order": "none"}, "notes_on_the_results": {"notes": ["The free electrons' plasma energy is 9.16 eV (9.4 across c and 8.6 along c). With the transitions between bands, the lowest plasmon lies at 13.03 eV, where the mean ε₁ rises through zero and ε₂, with the free electrons' part, is 0.16.", "Up to 8 eV, the mean ε₂ of the transitions between bands has a local peak of 111 at 0.9 eV. It is already over 1 at 0.3 eV, the lowest energy that is looked at, so no onset is given. A clear window, in which it stays under 1 just above the plasmon, is looked for only where the plasmon lies under 5 eV.", "At 633 nm, depending on the polarisation, it reflects 89% across c and 85% along c, a contrast of 4 points.", "The absorption of a small sphere of it in water has no strong, clear peak between 0.5 and 5 eV, but rises to 38 μm² per μm³ by 5 eV. The sphere's plasmon needs ε₁ near −3.5 and a small ε₂."]}, "run_times": {"this_property": ["r²SCAN single point with independent-particle optics (7 atoms, 432 k-points, 88 bands, k·p interpolation between the k-points): 63 s on 4 vCPUs (AMD EPYC)."]}}